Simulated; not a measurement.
{"formula": "InSnSe", "space_group": "I4/mmm", "property": "optical response and colour of a metal", "method": {"name": "r²SCAN+rVV10", "program": "dft", "known_error": "In our tests on 21 metals, its reflectance near 633 nm missed the measured one by 4 percentage points in the median, but by 19 to 28 in copper, TiN and AuAl₂, and in an earlier test by 38 in VN."}, "notes": ["The spectrum is that of independent particles, without local fields or spin–orbit coupling. The free electrons' damping isn't calculated, but taken as 0.1 eV. The transitions between bands are smeared by 0.1 eV, and their lifetimes, which would smooth peaks and dips, are left out.", "A reflectance is a flat surface's at normal incidence, and the colour is that of its mirror reflection in daylight. They and ε are means over polarisations. The film is free-standing and has that mean ε, and the sunlight is AM1.5G. The sphere is far smaller than the wavelength, and a value for a range is a mean over photon energy. The dip is the lowest clear local minimum from 390 to 750 nm, and its place is only rough.", "The lowest plasmon is taken as the first energy at which ε₁ rises through zero with an ε₂ under 2, or under 5 if that zero is sharp. The strongest peak of energy loss can lie far higher. Over 8 eV ε₁ often grazes zero, so the plasmon can be many eV wide, and another zero could have counted. Its energy hasn't been tested against measurement."], "values": {"unscreened_plasma_energy_of_free_electrons_eV": 5.57, "least_unscreened_plasma_energy_over_polarisations_eV": 4.12, "polarisation_of_plasmon_and_onset": "across c", "lowest_plasmon_eV": 14.42, "interband_onset_eV": null, "reflectance_percent": {"450 nm": 52, "550 nm": 61, "633 nm": 59, "650 nm": 58}, "permittivity_at_633_nm": {"ε1": -2.2, "ε2": 23}, "dip_in_reflectance": {"wavelength_nm": 410, "reflectance_percent": 51}, "interband_ε2": {"0.5 eV": 25, "0.75 eV": 23, "1 eV": 29, "1.25 eV": 26, "1.5 eV": 19, "2 eV": 23, "3 eV": 14, "5 eV": 5.6}, "plasmonic_quality_−ε1/ε2_at_633_nm": 0.1, "colour_CIELAB": {"L*": 82, "a*": -3, "b*": 7, "C*": 8}, "sunlight_absorbed_by_an_opaque_piece_percent": 38, "daylight_through_a_10_nm_film_percent": 22, "width_of_hyperbolic_range_eV": 0.0, "absorption_of_a_small_sphere_in_water_um2_per_um3": {"400 to 700 nm": 17, "700 to 1350 nm": 5.4}, "mean_interband_ε2_from_800_to_2500_nm": 25}, "structure": {"cell": {"a": 4.225, "c": 17.394}, "sites": [["In", "4e", 0, 0, 0.1685], ["Sn", "2a", 0, 0, 0], ["Sn", "2b", 0, 0, 0.5], ["Se", "4e", 0, 0, 0.3278]], "relaxed_in": "r²SCAN+rVV10", "starting_structure": "a calculated one from the Alexandria database"}, "ground_state": {"method": "r²SCAN+rVV10", "program": "dft", "energy_above_hull_meV_per_atom": 82, "magnetic_order": "none"}, "notes_on_the_results": {"notes": ["The free electrons' plasma energy is 5.57 eV (6.2 across c and 4.1 along c). The plasmon is given for light polarised across c, where the crystal conducts best. With the transitions between bands, the lowest plasmon lies at 14.42 eV, where that polarisation's ε₁ rises through zero and ε₂, with the free electrons' part, is 0.40.", "Up to 8 eV, the mean ε₂ of the transitions between bands has a local peak of 30 at 1.0 eV. For light polarised across c, the ε₂ of the transitions between bands is already over 1 at 0.3 eV, the lowest energy that is looked at, so no onset is given. A clear window, in which it stays under 1 just above the plasmon, is looked for only where the plasmon lies under 5 eV.", "At 633 nm, by axis, ε is −6.0 + 23i across c and 5.4 + 25i along c. Depending on the polarisation, it reflects 61% across c and 54% along c, a contrast of 7 points.", "The absorption of a small sphere of it in water has no strong, clear peak between 0.5 and 5 eV, but rises to 96 μm² per μm³ by 5 eV. The sphere's plasmon needs ε₁ near −3.5 and a small ε₂.", "From 0.69 eV to 2.36 eV, ε₁ is negative for one polarisation and positive for another, and that is the widest of several such stretches. But to count as hyperbolic it has to be larger in size than ε₂ in both, and no such range is 0.05 eV wide. Within that stretch it comes nearest at 1.08 eV, where ε is −20 + 33i across c and 11 + 30i along c."]}, "run_times": {"this_property": ["r²SCAN+rVV10 single point with independent-particle optics (6 atoms, 400 k-points, 200-point k-mesh for the optics, 89 bands, k·p interpolation between the k-points): 35 s on 4 vCPUs (Intel Xeon)."]}}